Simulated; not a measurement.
{"formula": "Ca2MgSi2O7", "space_group": "P-42_1m", "property": "the electronic and static permittivities, Born charges and optical vibrations at Γ", "method": {"name": "the dielectric response, starting from the crystal as relaxed in PBE+D3", "program": "our DFT code", "run_in": "PBE+D3", "as_run": ["Our DFT code calculated the response to a field and the vibrations at Γ by perturbation theory in PBE+D3, for the relaxed crystal."], "by_quantity": ["birefringence: PBE+D3, of the electrons alone, at long wavelengths; in size", "refractive index: PBE+D3, of the electrons alone, at long wavelengths"], "in_general": "Perturbation theory gives the electronic permittivity and, except in most magnets, the Born charges. Where it can't take the ground state's functional, another stands in. Harmonic vibrations give the ions' part. Against measurements, r²SCAN's electronic permittivity was typically 5% off (HSE06's 2%), at worst 31% high or 66% low, and the top frequency 3%. Across 120 crystals, r²SCAN's static permittivity was typically 4% off below 20, and 21% above. Our DFT code gives the electrons' response and force constants. A repeat uses VASP. Our own scripts take slopes where runs give only forces or Berry phases, impose symmetry and sum rules, find the modes, and apply Gonze and Lee's formulas."}, "notes": ["Our DFT code calculated the response to a field and the vibrations at Γ by perturbation theory in PBE+D3, for the relaxed crystal."], "structure": {"cell": {"a": 7.832, "c": 4.997}, "sites": [["Ca", "4e", 0.1684, 0.6684, 0.4962], ["Mg", "2a", 0, 0, 0], ["Si", "4e", 0.3585, 0.8585, 0.0693], ["O", "2c", 0, 0.5, 0.8123], ["O", "4e", 0.3575, 0.8575, 0.747], ["O", "8f", 0.0821, 0.1836, 0.7783]], "relaxed_in": "PBE+D3", "starting_structure": "a calculated one from the Materials Project"}, "values": {"electronic_permittivity": 2.91, "static_permittivity": 11.5, "refractive_index": 1.706, "birefringence": 0.011, "lowest_optical_vibration_at_Γ_in_cm⁻¹": 45, "highest_vibration_at_Γ_without_the_longitudinal_shift_in_cm⁻¹": 993, "highest_vibration_at_Γ_with_the_longitudinal_shift_in_cm⁻¹": 1064}, "notes_on_the_results": {"notes": ["Electronic permittivity ε∞, with the ions held: 2.90 in the plane of a and b and 2.94 along c, with a mean of 2.91. Well below the gap and above the vibrations, the mean gives a refractive index of 1.706, and the birefringence is 0.011, with the higher index for a field along c.", "Born charges in e, as means over directions: Ca +2.43 (principal values +2.11, +2.41 and +2.77), Mg +1.93 (principal values +1.60, +2.10 and +2.10), Si +2.78, O1 −1.90 (principal values −2.82, −1.56 and −1.31), O2 −1.75 (principal values −2.24, −1.60 and −1.40), O3 −1.74 (principal values −2.01, −1.70 and −1.52).", "Static permittivity, with the ions free and the cell held: 13.4 in the plane of a and b and 7.60 along c, with a mean of 11.5. Of the 8.57 that the ions add to the mean, 4.47 comes from the vibration at 121 cm⁻¹ (kinetic energy 48% Ca and 42% O). The lowest vibration that adds 0.1 or more is at 67 cm⁻¹ (55% O and 30% Ca), and adds 0.41. The polar vibrations' mean frequency, weighted by what each adds and taken over inverse squares, is 137 cm⁻¹.", "Optical vibrations at Γ, without the longitudinal shift, run from 45 to 993 cm⁻¹, and number 69. The lowest one's kinetic energy is 50% Ca and 46% O, and the highest one's 73% O and 26% Si. With the field that a long polar wave brings, the highest frequency in any direction is 1064 cm⁻¹, and that vibration's kinetic energy is 52% O and 48% Si."]}, "run_times": {"this_calculation": ["Our DFT code, PBE+D3 DFPT Γ-point phonons, permittivity and Born charges with their ground state (24 atoms, 45 k-points): 2.4 min on 16 vCPUs (Intel Xeon)."]}}